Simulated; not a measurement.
{"material": "P6₃/mmc Zr₃Al₃C₅(0001) on P6₃/mmc Zr(0001)", "family": "joints between two conductors", "design": {"substrate": "Zr", "film": "Zr3Al3C5", "fit": 1}, "method": "One abrupt interface between two stoichiometric slabs in vacuum, at 0 K, with the film strained to the substrate. Indices are on the axes of each space group's standard setting. Each crystal was relaxed beforehand in r²SCAN+rVV10 in VASP. The learned potential PET-MAD ranked its faces and endings, and with D3 chose the arrangement, and but for magnetic metals and some other magnets set the film's thinning and inner displacements and each slab's far face, which DFT holds as they are. r²SCAN+rVV10 in our DFT code (PAW, 480 eV, dipole correction) relaxed up to 6 Å on each side of the interface, and the same atoms of each slab alone, for up to three pairs of endings. The values are those of the pair with the highest work of separation less the cost of its two cuts, which is the potential's less what the bare slabs gain in DFT.", "check_against_measurements": {"summary": "The works were compared with published values for 30 pairs. The 6 pairs of solid elements, whose values rest on estimated surface energies, were 0.27 J/m² off (root mean square), but the 24 of a metal on a carbide, nitride or boride, mostly measured as liquid drops and then raised by 28% (the median by which the solid metals' calculated surface energies exceed their liquids' measured surface tensions), were 1.3 J/m² too high on average, and their differences hardly beat predicting none (1.15 against 1.26 J/m²). The work functions of 41 faces, nearly all of elements, were 0.31 eV off, and 0.11 eV too low on average. Works between other compounds, and the distance, are unchecked. About a fifth of the library was added after this comparison: most of its magnets, ordered alloys and semimetals, every crystal of over 24 atoms, and those with Pr, Nd or a noble gas.", "properties": {"work of separation": {"bar": "missed, with an error in a change of 1.18 J/m², against a bar of 0.45 and 1.44 for predicting no change", "least_change_taken_as_resolved": "1.45 J/m²"}, "contact potential": {"bar": "missed, with an error in a change of 0.41 eV, against a bar of 0.30 and 0.82 for predicting no change", "least_change_taken_as_resolved": "0.45 eV"}}}, "warnings": ["Nothing tests how far the two crystals would react in time, or whether this interface could be grown. Other faces, endings or oxygen contents can give very different values."], "caution": "Some of these results are doubtful; see the notes after them.", "substrate": {"formula": "Zr", "space_group": "P6_3/mmc", "lattice_lengths_A": [3.236, 3.236, 5.14], "face": "(0001)", "cells_in_the_ending": 1, "outer_planes_before_relaxing": "Zr, Zr at 2.6 Å", "bare_work_function_eV": 4.39}, "film": {"formula": "Zr3Al3C5", "space_group": "P6_3/mmc", "lattice_lengths_A": [3.344, 3.344, 27.586], "face": "(0001)", "cells_in_the_ending": 1, "outer_planes_before_relaxing": "Al, C at 0.7 Å, Zr at 2.3 Å", "on_the_relaxed_bare_face": "each element's outermost atom lies at a depth of 0.0 Å for Al, 0.6 Å for C and 2.3 Å for Zr", "note": "The lattice lengths are the unstrained crystal's, and the bare levels the strained film's.", "bare_work_function_eV": 3.44}, "fit": "1 cell of Zr₃Al₃C₅(0001) on 1 of Zr(0001), with [2-1-10] along [11-20], in 9.1 Å² and 16 atoms; the film is strained by −3.2% and −3.2% in the plane and +1.9% along its normal", "values": {"work_of_separation_J_per_m2": 4.1, "shortest_distance_across_A": 2.97, "contact_potential_eV": -0.95}, "standard_errors": {}, "definitions": {"work_of_separation_J_per_m2": "The energy to part the interface into two relaxed slabs, with the film still strained.", "shortest_distance_across_A": "The shortest distance between an atom of the substrate and one of the film.", "contact_potential_eV": "The film's work function less the substrate's, on the bare faces that join."}, "search": ["the learned potential PET-MAD, with D3's dispersion, relaxed 32 placings of 2 pairs of endings, and has a work of separation of 4.07 J/m² for this one", "Zr ends, before relaxing and in one cell of its face, in Zr, Zr at 2.6 Å", "Zr₃Al₃C₅ ends, before relaxing and in one cell of its face, in Al, C at 0.7 Å, Zr at 2.3 Å"], "other_endings": ["in the same DFT with Zr₃Al₃C₅ ending in AlC, Al at 2.0 Å, C at 2.7 Å, which ranks 0.37 J/m² behind: contact potential −0.35 eV and work of separation 3.73 J/m², with a bare work function of 4.04 eV for Zr₃Al₃C₅ and C–Zr nearest across (its joined cell's furthest atom, of Al, moved 0.33 Å)"], "bonding": "shortest distance across 2.97 Å (Al–Zr, the film's atom first); contacts within 1.17 times their covalent radii and 0.7 Å of both atoms' shortest: Al–Zr 33.1 per nm² at 2.97 Å", "structure": {"cell_A": [[3.236, 0.0, 0.0], [-1.618, 2.803, 0.0], [0.0, 0.0, 38.4]], "symbols": "Zr Zr Zr Zr Zr Al C Al C Zr C Zr C Zr C Al", "substrate_atoms": 5, "positions_from_the_learned_potential_A": [[1.61, 0.93, 6.84], [0.0, 1.87, 9.27], [1.62, 0.93, 11.87], [-0.01, 1.86, 14.44], [1.62, 0.93, 17.01], [1.62, 0.93, 31.56], [0.0, 1.86, 31.3], [0.01, 1.87, 29.34], [1.62, 0.93, 28.43], [-1.61, 2.8, 26.99], [0.01, 1.86, 25.71], [1.63, 0.93, 24.29], [-1.61, 2.8, 22.89], [0.0, 1.87, 21.56], [1.63, 0.93, 20.07], [-1.61, 2.8, 19.27]], "relaxed_positions_A": [[1.61, 0.93, 6.84], [0.0, 1.87, 9.27], [1.62, 0.93, 11.87], [-0.01, 1.87, 14.44], [1.62, 0.93, 16.97], [1.62, 0.93, 31.58], [0.0, 1.86, 31.32], [0.01, 1.86, 29.36], [1.63, 0.93, 28.45], [-1.61, 2.8, 27.01], [0.01, 1.86, 25.73], [1.62, 0.93, 24.32], [-1.61, 2.8, 22.92], [0.01, 1.86, 21.6], [1.62, 0.93, 20.09], [-1.62, 2.8, 19.27]], "largest_force_eV_per_A": 0.034}, "notes_on_the_results": {"warnings": ["Zr₃Al₃C₅ has few states at its Fermi level, which its faces, strain or doping can therefore move, and it's calculated without spin–orbit coupling."]}, "run_times": ["structure search with the learned potential PET-MAD and D3 (16 atoms): 97 s on 16 vCPUs (AMD EPYC).", "r²SCAN+rVV10 relaxation of a slab in our DFT code, 5 runs (5 to 16 atoms): 23 to 60 s each on 16 vCPUs (Intel Xeon).", "r²SCAN+rVV10 single point of a slab in our DFT code, 5 runs (5 to 16 atoms): 33 to 122 s each on 16 vCPUs (Intel Xeon)."]}